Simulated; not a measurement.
{"formula": "TlAg(SO4)2", "space_group": "C2/m", "property": "spin–orbit splittings at the band edges", "method": {"name": "r²SCAN with spin–orbit coupling", "program": "dft", "known_error": "In our tests on 11 semiconductors with no atom heavier than tellurium, r²SCAN's split-off energies were typically 5% under the measured ones (in Carrier and Wei, arXiv:cond-mat/0403409), while its gaps are usually too narrow, and its spin splittings have had only one test against measurement (Sakano et al., arXiv:1205.3005)."}, "notes": ["The bands, and so the gap, were made self-consistent with spin–orbit coupling, with no atom moved.", "The crystal has an inversion, which with time reversal keeps every level twofold, so no band's spins are split.", "Coordinates of k are in the reciprocal axes of the conventional cell.", "The remaining notes are on the crystal's structure and ground state.", "r²SCAN puts Cu's and Ag's filled d levels too high, so such a compound's gap is typically 0.8 to 1.5 eV too narrow, and can close."], "values": {"r²SCAN_gap_without_the_coupling_eV": 1.23, "r²SCAN_gap_with_the_coupling_eV": 1.19, "valence_top_at": "zone-boundary point k = (0.5, 0.5, 0)", "conduction_bottom_at": "Γ", "valence_spin_splitting_meV": 0, "valence_spin_splitting_coefficient_α_eV_Å": 0, "conduction_spin_splitting_meV": 0, "conduction_spin_splitting_coefficient_α_eV_Å": 0}, "structure": {"cell": {"a": 8.267, "b": 5.402, "c": 7.503, "beta": 90.57}, "sites": [["Tl", "2a", 0, 0, 0], ["Ag", "2c", 0, 0, 0.5], ["S", "4i", 0.3627, 0, 0.2278], ["O", "4i", 0.266, 0, 0.0596], ["O", "4i", 0.2699, 0, 0.3895], ["O", "8j", 0.0295, 0.2754, 0.7762]], "relaxed_in": "r²SCAN", "starting_structure": "a guess, made by putting other elements into another crystal's structure, and relaxing or resizing it with learned potentials"}, "ground_state": {"method": "r²SCAN", "program": "dft", "energy_above_hull_meV_per_atom": 0, "magnetic_order": "none"}, "notes_on_the_results": {"notes": ["Without the coupling, neither edge is a threefold level that lies clear of the other bands, so no split-off energy is given."]}, "run_times": {"this_property": ["r²SCAN+SOC single point with band energies (12 atoms, 48 k-points, with a search for the band edges over many further k-points): 15 s on 16 vCPUs (Intel Xeon)."]}}